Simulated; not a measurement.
{"formula": "C16H8S3", "space_group": "Pmn2_1", "property": "effective masses", "method": {"name": "r²SCAN+rVV10 without spin–orbit coupling or phonons, as the bare bands' conductivity masses, averaged over each edge's carriers at 300 K", "program": "The DFT code and BoltzTraP2 26.3.1", "known_error": "We have no test on crystals of molecules or on bands as narrow as its electrons', whose masses depend strongly on the functional, and whose real carriers often hop as small polarons."}, "notes": ["A carrier's mass is the harmonic mean over directions.", "The distance to the next band is the least at one k-point, among the states within 0.1 eV of the edge.", "A density-of-states mass gives the effective density of states at 300 K, and can lie under the conductivity mass where a band isn't parabolic.", "Values are capped at 50 mₑ. A heavier mass is only rough, and the interpolation's noise can make it far too light.", "Coordinates of k are in the reciprocal axes of the conventional cell.", "The remaining notes are on the crystal's structure and ground state.", "In a crystal of molecules, the gap in r²SCAN+rVV10 was typically 35 to 45% narrower than by G₀W₀ in our tests."], "structure": {"cell": {"a": 25.529, "b": 6.027, "c": 3.849}, "sites": [["C", "4b", 0.0283, 0.2242, 0], ["C", "4b", 0.0491, 0.0247, 0.1407], ["C", "4b", 0.0624, 0.3853, 0.8718], ["C", "4b", 0.1021, 0.98, 0.1508], ["C", "4b", 0.1157, 0.3412, 0.8817], ["C", "4b", 0.1363, 0.1394, 0.0157], ["C", "4b", 0.192, 0.1295, 0.9828], ["C", "4b", 0.2125, 0.3139, 0.8327], ["H", "4b", 0.0473, 0.5382, 0.7621], ["H", "4b", 0.1172, 0.8256, 0.2553], ["H", "4b", 0.2155, -0.0103, 0.0662], ["H", "4b", 0.2531, 0.349, 0.7739], ["S", "2a", 0, 0.8444, 0.2809], ["S", "4b", 0.1658, 0.5101, 0.7282]], "relaxed_in": "r²SCAN+rVV10", "starting_structure": "a measured one from the Crystallography Open Database"}, "values": {"electron_mass_mₑ": 7.2, "electron_masses_by_direction_mₑ": {"along c": 3.2, "along b": 10, "along a": "over 50"}, "electron_density_of_states_mass_mₑ": 6.2, "effective_density_of_conduction_states_at_300_K_per_cm3": 3.9e+20, "conduction_bottom_at": "zone-boundary point k = (0.5, 0.5, 0.5)", "distance_to_the_next_conduction_band_eV": 0.0, "hole_mass_mₑ": 2.6, "hole_masses_by_direction_mₑ": {"along c": 1.0, "along a": 9.9, "along b": 19}, "hole_density_of_states_mass_mₑ": 3.8, "effective_density_of_valence_states_at_300_K_per_cm3": 1.8e+20, "valence_top_at": "Γ", "distance_to_the_next_valence_band_eV": 0.0}, "ground_state": {"method": "r²SCAN+rVV10", "program": "dft", "energy_above_hull_meV_per_atom": 166, "magnetic_order": "none"}, "notes_on_the_results": {"notes": ["Electrons, whose edge lies at the zone-boundary point k = (0.5, 0.5, 0.5): 3.23 mₑ along c, 10.3 along b and 120 along a, with a harmonic mean of 7.21. Their density-of-states mass, with all bands and valleys, is 6.19 mₑ. Two bands meet at the edge, to within 5 meV."]}, "run_times": {"this_property": ["r²SCAN+rVV10 single point with band energies, 5 runs (54 atoms, 20 k-points): from 32 s (bands at 35 k-points) to 2.2 min (bands at 320 k-points) on 16 vCPUs (Intel Xeon), summing to 6.8 min.", "BoltzTraP2, band interpolation and Boltzmann transport (54 atoms, 6 bands, 252 irreducible k-points): 3 s on 4 vCPUs (Intel Xeon).", "Together these used 1.8 vCPU-hours."]}}